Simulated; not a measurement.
{"formula": "Ag3GeO4", "space_group": "P-43n", "property": "relaxed structure and formation energy", "method": {"name": "r²SCAN", "program": "dft", "known_error": "On oxides and halides in our tests, it missed measured formation enthalpies by 0.07 eV per atom and volumes by 1% on average. Its competing phases and elements may have used any of our builds. Put on one zero, their energies agreed within 0.13 meV per atom in nine of ten, but about one magnetic run in fifty ended in another state."}, "notes": ["A learned potential took the relaxation's first steps, and DFT finished it. No distortion of lower symmetry was looked for, except any that an order of spins or orbitals brings, so the crystal may be unstable against one.", "The hull is built from a list of measured and predicted phases of these elements, in the same method. Most of those were relaxed by a learned potential and then loosely by DFT, which in a few left the potential's cell as it was.", "In our tests the cohesive energies of 22 transition metals missed by 0.4 eV per atom on average, and a compound carries its elements' errors in proportion.", "The states at the Fermi level are averaged over about 0.1 eV.", "The formation energy is relative to fcc Ag, diamond Ge and O₂ molecules.", "Our list of phases has no other structure of this formula, so none was compared.", "Without a U, r²SCAN can turn an insulating oxide or halide with moments into a metal.", "r²SCAN can give a metal moments that are too large, or that the real one lacks, and can choose the wrong order."], "caution": "Some of these results are doubtful; see the notes after them.", "values": {"formation_energy_eV_per_atom": -0.762, "energy_above_hull_meV_per_atom": 21, "cohesive_energy_eV_per_atom": 3.74, "band_gap_eV": 0.0, "states_at_fermi_level_per_eV_per_atom": 0.34, "unenhanced_sommerfeld_coefficient_mJ_per_K2_per_mol_of_atoms": 0.8, "density_g_per_cm3": 6.98, "volume_Å3_per_atom": 13.69, "magnetic_order": "ferromagnetic", "kind_of_order_is_decided_in_this_method": true, "net_moment_μB_per_formula_unit": 1.0, "dimensions_of_bonding": 3, "is_polar": false, "nearest_neighbours_Å": {"Ge–O": 1.77, "Ag–O": 2.29}, "neighbours": {"Ag": "4 O at 2.29 Å and 2 Ag at 3.01 Å [AgO₄, with angles of 93 and 156°]", "Ge": "4 O at 1.77 Å [GeO₄ tetrahedron]", "O": "1 Ge at 1.77 Å and 3 Ag at 2.29 Å"}, "shortest_distances_of_other_pairs_Å": {"Ag–Ge": 3.37}, "lowest_mixture_of_other_formulas": [{"formula": "Ag4GeO4", "space_group": "P4_2/n", "share_of_atoms": 0.562, "formation_energy_eV_per_atom": -0.717, "structure_is_by_analogy": true}, {"formula": "AgO", "space_group": "P2_1/c", "share_of_atoms": 0.25, "formation_energy_eV_per_atom": -0.156, "structure_is_from": "the Materials Project"}, {"formula": "GeO2", "space_group": "P4_2/mnm", "share_of_atoms": 0.188, "formation_energy_eV_per_atom": -1.818, "structure_is_from": "the Materials Project"}], "energy_above_that_mixture_meV_per_atom": 21}, "structure": {"cell": {"a": 6.029}, "sites": [["Ag", "6c", 0.25, 0.5, 0], ["Ge", "2a", 0, 0, 0], ["O", "8e", 0.1696, 0.1696, 0.1696]], "relaxed_in": "r²SCAN", "before_relaxation": {"source": "a calculated one, made by putting other elements into a structure from the Materials Project or the Crystallography Open Database and relaxing it with the learned potential PET-OMat", "space_group": "P-43n", "cell": {"a": 6.105}, "sites": [["Ag", "6c", 0.25, 0.5, 0], ["Ge", "2a", 0, 0, 0], ["O", "8e", 0.1703, 0.1703, 0.1703]]}}, "notes_on_the_results": {"notes": ["Through its 4 O, Ag shares corners with 8 Ag (Ag–O–Ag 107°) and 4 Ge. Through its 4 O, Ge shares corners with 12 Ag.", "The Ag₄GeO₄ in the mixture lies 17 meV per atom below a measured form, which is in space group P-1 (COD 8103406).", "The Ag ions lie on a symmetry axis and, by a rough count from the net moment, may have their d level partly filled, and no run started from a Jahn–Teller distortion that alternates from ion to ion. So r²SCAN could have missed a gap that needs such a distortion, or an order of the orbitals or charges."]}, "run_times": {"relaxation_and_ground_state": ["The learned potential PET-MAD, first guess at the structure, which DFT may not use (16 atoms): 11 s on 4 vCPUs (AMD EPYC).", "r²SCAN single point, 7 runs (16 atoms): from 9 s (54 k-points, spin-polarised) to 22 s (5×5×5 k-mesh, spin-polarised, light settings) on 4 vCPUs, summing to 1.8 min.", "r²SCAN single point, 6 runs (spin-polarised): from 11 s to 27 s (both of those: 16 atoms, 5×5×5 k-mesh, light settings) on 16 vCPUs (AMD EPYC), summing to 1.9 min.", "r²SCAN relaxation (16 atoms, 256 k-points, spin-polarised, 4 steps): 42 s on 4 vCPUs (Intel Xeon Platinum 8488C).", "r²SCAN single point with band energies (16 atoms, 500 k-points, bands at 72 k-points, spin-polarised): 25 s on 16 vCPUs (AMD EPYC).", "r²SCAN single point with band energies, 3 runs (16 atoms, 500 k-points, spin-polarised): from 64 s (bands at 72 k-points) to 1.8 min (bands at 20 k-points) on 4 vCPUs, summing to 4.0 min.", "Together these used 63 vCPU-minutes."]}}